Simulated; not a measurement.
{"formula": "K2PuCl6", "space_group": "P-1", "property": "band gap", "method": {"name": "HSE06, without phonons or spin–orbit coupling", "program": "dft", "known_error": "We have no test on such magnets, and in our tests on four magnetic dioxides of actinides HSE06 missed the measured gap by 0.3 eV on average."}, "notes": ["The least direct gap is taken within one spin.", "Spin–orbit coupling, which is left out, splits a partly filled f shell, and may change this gap markedly.", "Coordinates of k are in the reciprocal axes of the conventional cell.", "The remaining notes are on the crystal's structure and ground state.", "The crystal's structure is within 0.1 Å of space group C2/m.", "A real form can lie above another if it is made at high pressure or temperature. DFT can also misrank two forms, as r²SCAN puts rutile above anatase, and hcp Co above bcc.", "A partly filled 5f shell has several states in r²SCAN, and a calculation can end in one that is up to 0.1 eV per atom above the lowest, with another gap and another ranking of the magnetic orders. An order of the 5f electrons can distort a crystal far more here than it really does: in our tests it strained a cubic one by 3.5%.", "r²SCAN puts the filled 5f levels of plutonium too high and the empty ones too low, so the real gap may be much wider than r²SCAN's, as it was by 1.5 to 2 eV in our tests of three dioxides.", "r²SCAN+rVV10 can choose the wrong magnetic order, or give one to a crystal that really has none."], "caution": "The crystal's structure or ground state is in some doubt; see the notes after the results.", "structure": {"cell": {"a": 7.044, "b": 7.065, "c": 7.301, "alpha": 90.16, "beta": 118.62, "gamma": 119.75}, "sites": [["K", "2i", 0.487, 0.2503, 0.7214], ["Pu", "1a", 0, 0, 0], ["Cl", "2i", 0.0047, 0.802, 0.7042], ["Cl", "2i", 0.0826, 0.337, 0.8374], ["Cl", "2i", 0.4979, 0.2024, 0.2909]], "relaxed_in": "r²SCAN+rVV10", "starting_structure": "a measured one from the Crystallography Open Database"}, "values": {"band_gap_eV": 2.92, "gap_type": "indirect", "valence_top_at": "zone-boundary point k = (0, 0.5, 0)", "conduction_bottom_at": "zone-boundary point k = (0, 0, 0.5)", "least_direct_gap_eV": 3.02, "least_direct_gap_at": "zone-boundary point k = (0.5, 0, 0)", "band_gap_with_spin_orbit_eV": null}, "ground_state": {"method": "r²SCAN+rVV10", "program": "dft", "energy_above_hull_meV_per_atom": 9, "band_gap_eV": 1.15, "band_gap_with_spin_orbit_eV": 1.19, "magnetic_order": "ferromagnetic", "kind_of_order_is_decided_in_this_method": false}, "notes_on_the_results": {"notes": ["Both edges belong to the majority spin.", "HSE06 with spin–orbit coupling isn't set up here for magnets. The change that the coupling makes in r²SCAN+rVV10 would leave a gap of 2.95 eV, but what it does to this partly filled shell there needn't hold in HSE06.", "The remaining notes are on the crystal's structure and ground state.", "Its volume ends 6% smaller than in the measured structure from which it began, which is beyond the usual error.", "The crystal's relaxation began in space group C2/m with 9 atoms in the primitive cell, and didn't keep that symmetry.", "The crystal lies 9 meV per atom above another structure of this formula, one from Alexandria in space group P2_1/c.", "The ground state's moments on plutonium are the spins alone, without the orbital moments that spin–orbit coupling brings. The real moments on plutonium, and their order, may be quite different, or they may vanish.", "The magnetic order is undecided, since the lowest states are too close to rank with confidence. The spins lie 7.1 Å or more apart and hardly couple, so they would be paramagnetic at all but the lowest temperatures.", "The gap depends on the order: in r²SCAN+rVV10 and on the same k-points, another state, with opposed spins and no net moment, has a gap that is 0.06 eV wider."]}, "run_times": {"this_property": ["HSE06 single point with band energies, 2 runs (9 atoms, 3×3×3 k-mesh, bands at 7 k-points, spin-polarised): 6.1 to 6.5 min each on 16 vCPUs (AMD EPYC).", "PBEsol+U single point, 2 runs (9 atoms, 12 k-points, spin-polarised): 11 to 12 s each on 4 vCPUs (AMD EPYC).", "PBEsol+U search for the lowest filling of the orbitals (9 atoms, 12 k-points, spin-polarised, light settings): 77 s on 4 vCPUs (AMD EPYC).", "Together these used 3.5 vCPU-hours."]}}